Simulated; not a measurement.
{"formula": "KLaGeS4", "space_group": "P2_1", "property": "lattice thermal conductivity", "of": {"temperature_K": 300}, "method": {"name": "the phonons' Boltzmann equation with three-phonon, four-phonon and isotope scattering, and wave-like tunnelling between branches, on forces from r²SCAN+rVV10", "program": "The DFT code, phono3py 4.13 and FourPhonon 1.3, with our own scripts for the force constants", "known_error": "In our test of r²SCAN near 300 K on 44 crystals that are bonded in three dimensions, it lay typically 13% above single crystals' measured values and 50% above polycrystals', and one in ten was off by a factor of 2."}, "notes": ["The crystal is taken as perfectly ordered, and any mixing of its elements on one kind of site, as in a solid solution, would usually lower the conductivity, and greatly if their masses differ widely.", "The conductivity is a mean over directions, for the perfect lattice as it is at 0 K, whether or not that survives to this temperature.", "The force constants were fitted to the forces in 142 randomly displaced supercells, with Born charges found by perturbation theory with r²SCAN.", "The strongest bonds set the cubic forces' share, which says little of a loosely held atom.", "The carriers' medians are weighted by the heat that each mode carries, and that of the free path needn't be the product of the other two. These medians follow whichever modes still carry the heat, so more scattering can raise them.", "The carriers' speed along a direction is only its part that way, and the figures that name no direction are of the mean.", "Branches are counted from the lowest at each wavevector.", "The phonons' mesh has 567 wavevectors, and a listed mode's share of the heat is that of all its equivalent wavevectors together. The modes nearest Γ also stand for the longer waves that the mesh misses, so their shares, and those of the lowest frequencies, depend on the mesh.", "Tunnelling between branches is in the conductivity, and is left out of the shares of the heat and of the medians.", "Wavevectors q are in the reciprocal axes of the conventional cell.", "The remaining notes are on the crystal's structure and ground state.", "The gap in r²SCAN+rVV10 is typically 20 to 30% too narrow, by our tests."], "values": {"conductivity_W_per_m_K": 0.8, "conductivity_by_axis_W_per_m_K": {"a": 1.0, "b": 0.91, "c": 0.56}, "principal_conductivities_W_per_m_K": [0.47, 0.91, 1.0], "isotopically_pure_conductivity_W_per_m_K": 0.81, "conductivity_in_100_nm_grains_W_per_m_K": 0.68, "conductivity_by_axis_within_one_100_nm_grain_W_per_m_K": {"a": 0.83, "b": 0.8, "c": 0.46}, "frequency_below_which_heat_is_carried_in_100_nm_grains_cm-1": {"50%": 36, "90%": 173}, "percent_of_heat_by_the_lowest_three_branches_in_100_nm_grains": 74, "lattice_thermal_diffusivity_mm2_per_s": 0.55, "isochoric_heat_capacity_MJ_per_m3_K": 1.45, "heat_carriers": {"median_free_path_nm": 13, "median_speed_km_per_s": 1.8, "median_lifetime_ps": 6.0, "percent_of_heat_capacity_that_carries_half_the_heat": 0.81}, "heat_carriers_along_the_best_direction": {"median_speed_km_per_s": 1.5, "median_lifetime_ps": 6.8, "percent_of_heat_capacity_that_carries_half_the_heat": 0.38}, "heat_carriers_along_the_worst_direction": {"median_speed_km_per_s": 1.1, "median_lifetime_ps": 9.0, "percent_of_heat_capacity_that_carries_half_the_heat": 0.27}, "frequency_below_which_heat_is_carried_cm-1": {"50%": 31, "90%": 151}, "percent_of_heat_by_frequency_cm-1": {"0 to 50": 76, "50 to 100": 11, "100 to 150": 3, "150 to 200": 3, "200 to 250": 2, "250 to 300": 2, "over 300": 3}, "percent_of_heat_by_branch": {"1": 27, "2": 27, "3": 25, "4": 3, "5": 1, "6": 1, "7 to 42": 17}, "modes_that_carry_the_most_heat": [{"branch": 3, "at": "q = (1/9, 0, 0)", "equivalent_wavevectors": 2, "frequency_cm-1": 22, "speed_km_per_s": 4.1, "lifetime_ps": 26, "percent_of_heat": 4.8}, {"branch": 3, "at": "q = (0, 1/9, 0)", "equivalent_wavevectors": 2, "frequency_cm-1": 22, "speed_km_per_s": 3.7, "lifetime_ps": 15, "percent_of_heat": 2.2}, {"branch": 3, "at": "q = (1/9, 1/9, 0)", "equivalent_wavevectors": 4, "frequency_cm-1": 29, "speed_km_per_s": 3.5, "lifetime_ps": 8.8, "percent_of_heat": 2.0}, {"branch": 2, "at": "q = (1/9, 1/9, 0)", "equivalent_wavevectors": 4, "frequency_cm-1": 19, "speed_km_per_s": 2.4, "lifetime_ps": 16, "percent_of_heat": 1.7}, {"branch": 3, "at": "q = (0, 0, 1/7)", "equivalent_wavevectors": 2, "frequency_cm-1": 19, "speed_km_per_s": 3.1, "lifetime_ps": 16, "percent_of_heat": 1.6}, {"branch": 1, "at": "q = (1/9, 0, −1/7)", "equivalent_wavevectors": 2, "frequency_cm-1": 13, "speed_km_per_s": 2.0, "lifetime_ps": 35, "percent_of_heat": 1.6}, {"branch": 1, "at": "q = (1/9, 1/9, 0)", "equivalent_wavevectors": 4, "frequency_cm-1": 15, "speed_km_per_s": 2.0, "lifetime_ps": 20, "percent_of_heat": 1.5}, {"branch": 2, "at": "q = (0, 1/9, 1/7)", "equivalent_wavevectors": 4, "frequency_cm-1": 17, "speed_km_per_s": 2.1, "lifetime_ps": 19, "percent_of_heat": 1.5}], "heat_capacity_weighted_anharmonic_linewidth_percent_of_frequency": 3.7, "cubic_forces_at_classical_thermal_displacements_percent_of_harmonic": 19, "four_phonon_percent_of_heat_carrying_phonons_scattering": 10, "tunnelling_percent_of_conductivity": 17}, "structure": {"cell": {"a": 6.664, "b": 6.704, "c": 8.609, "beta": 107.6}, "sites": [["K", "2a", 0.2311, 0, 0.4347], ["La", "2a", 0.2674, 0.0132, 0.9451], ["Ge", "2a", 0.2837, 0.4869, 0.1884], ["S", "2a", 0.0865, 0.4844, 0.3496], ["S", "2a", 0.0912, 0.4485, 0.9292], ["S", "2a", 0.481, 0.7438, 0.7661], ["S", "2a", 0.4853, 0.7549, 0.2217]], "relaxed_in": "r²SCAN+rVV10", "starting_structure": "a calculated one from the Materials Project"}, "ground_state": {"method": "r²SCAN+rVV10", "program": "dft", "energy_above_hull_meV_per_atom": 0, "magnetic_order": "none"}, "notes_on_the_results": {"notes": ["The direction of the lowest principal value lies 6° from the normal to a and b.", "The conductivity would be 11% higher without four-phonon scattering, and unchanged in the relaxation-time approximation.", "Our own correction for the longest sound waves, which phono3py's mesh samples poorly, gives 12% of the conductivity.", "The grains' walls are taken to scatter every phonon. The conductivity in grains includes 0.14 W/(m K) of tunnelling, which was calculated again with the walls' scattering added to the modes' widths. The values by axis within one grain include tunnelling.", "Tunnelling isn't calculated again for the mean values without four-phonon scattering and with one isotope of each element, but is held at 0.14 W/(m K).", "By the fitted force constants, the lowest optical mode at Γ is 71 cm⁻¹, with 52% of its kinetic energy on K, 27% on La and 14% on S; and the lowest mode of the waves that double the cell, at q = (0, 0, 1/2), is 25 cm⁻¹, moving the atoms mostly along a, with 46% of its kinetic energy on La, 34% on S and 19% on Ge. Under 40 cm⁻¹ the fit can be off by tens of cm⁻¹, and can hide a weak instability. A mode can be low because its atoms are heavy, so these shares needn't show which atom is held most loosely.", "A separate calculation of its harmonic spectrum, by frozen waves, found no imaginary mode at its own wavevectors."]}, "run_times": {"this_property": ["Drawing of randomly displaced supercells: 2 s on 4 vCPUs (AMD EPYC).", "r²SCAN+rVV10 single point, 146 runs: from 8 s (56 atoms, 4 k-points) to 33 s (70 atoms, 2×2×2 k-mesh) on 16 vCPUs (AMD EPYC), summing to 37 min.", "r²SCAN DFPT permittivity and Born charges with their ground state (14 atoms, 48 k-points, further k-points of its own for the field's response): 25 s on 16 vCPUs (AMD EPYC).", "phono3py and FourPhonon, phonon Boltzmann transport with three-phonon scattering and randomly sampled four-phonon processes, after a fit of force constants to given forces (14 atoms, 567 three-phonon q-points): 7.1 min on 16 vCPUs (AMD EPYC).", "Together these used 12 vCPU-hours."]}}